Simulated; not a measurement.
{"formula": "GdRhPt", "space_group": "Imma", "property": "optical response and colour of a metal", "method": {"name": "r²SCAN", "program": "dft", "known_error": "In our tests on 21 metals, its reflectance near 633 nm missed the measured one by 4 percentage points in the median, but by 19 to 28 in copper, TiN and AuAl₂, and in an earlier test by 38 in VN."}, "notes": ["The spectrum is that of independent particles, without local fields or spin–orbit coupling. The free electrons' damping isn't calculated, but taken as 0.1 eV. The transitions between bands are smeared by 0.1 eV, and their lifetimes, which would smooth peaks and dips, are left out.", "A reflectance is a flat surface's at normal incidence, and the colour is that of its mirror reflection in daylight. They and ε are means over polarisations. The film is free-standing and has that mean ε, and the sunlight is AM1.5G. The sphere is far smaller than the wavelength, and a value for a range is a mean over photon energy.", "These are the figures of the magnetic order that is given, and can change much with that order. The plasma energy and colour can be far off if the moments are false. r²SCAN misplaces the f levels of Gd, so the transitions from or to them are unreliable.", "The lowest plasmon is taken as the first energy at which ε₁ rises through zero with an ε₂ under 2, or under 5 if that zero is sharp.", "The remaining notes are on the crystal's structure and ground state.", "r²SCAN can choose the wrong magnetic order in a metal."], "values": {"unscreened_plasma_energy_of_free_electrons_eV": 4.04, "least_unscreened_plasma_energy_over_polarisations_eV": 3.92, "polarisation_of_plasmon_and_onset": "none, as they are those of the mean ε", "lowest_plasmon_eV": null, "interband_onset_eV": null, "reflectance_percent": {"450 nm": 59, "550 nm": 60, "633 nm": 62, "650 nm": 62}, "permittivity_at_633_nm": {"ε1": -3.8, "ε2": 29}, "interband_ε2": {"0.5 eV": 53, "0.75 eV": 36, "1 eV": 37, "1.25 eV": 38, "1.5 eV": 39, "2 eV": 28, "3 eV": 15, "5 eV": 7.2}, "plasmonic_quality_−ε1/ε2_at_633_nm": 0.13, "colour_CIELAB": {"L*": 82, "a*": 0, "b*": 2, "C*": 2}, "sunlight_absorbed_by_an_opaque_piece_percent": 38, "daylight_through_a_10_nm_film_percent": 17, "width_of_hyperbolic_range_eV": 0.0, "absorption_of_a_small_sphere_in_water_um2_per_um3": {"400 to 700 nm": 13, "700 to 1350 nm": 3.6}, "mean_interband_ε2_from_800_to_2500_nm": 39}, "structure": {"cell": {"a": 5.371, "b": 5.368, "c": 7.607}, "sites": [["Gd", "4e", 0, 0.25, 0.6261], ["Rh", "4a", 0, 0, 0], ["Pt", "4c", 0.25, 0.25, 0.25]], "relaxed_in": "r²SCAN", "starting_structure": "a guess, made by putting other elements into another crystal's structure, and relaxing or resizing it with learned potentials"}, "ground_state": {"method": "r²SCAN", "program": "dft", "energy_above_hull_meV_per_atom": 1, "magnetic_order": "ferromagnetic"}, "notes_on_the_results": {"notes": ["The free electrons' plasma energy is 4.04 eV (4.2 along a, 3.9 along b and 3.9 along c). The mean ε₁ first rises through zero at 0.82 eV, but with an ε₂ of 39 that is too damped to count as a plasmon. The mean ε has no plasmon up to 24 eV.", "The mean ε₂ of the transitions between bands is already over 1 at 0.3 eV, the lowest energy that is looked at, so no onset is given.", "At 633 nm, by axis, ε is 0.74 + 34i along a, −5.4 + 24i along b and −6.7 + 28i along c. Depending on the polarisation, it reflects 62% along a, 61% along b and 64% along c, a contrast of 3 points.", "The absorption of a small sphere of it in water has no strong, clear peak between 0.5 and 5 eV, but rises to 69 μm² per μm³ by 5 eV. The sphere's plasmon needs ε₁ near −3.5 and a small ε₂.", "From 1.38 eV to 1.98 eV, ε₁ is negative for one polarisation and positive for another, and that is the widest of several such stretches. But to count as hyperbolic it has to be larger in size than ε₂ in both, and no such range is 0.05 eV wide. Within that stretch it comes nearest at 1.62 eV, where ε is 6.8 + 36i along a, −6.9 + 35i along b and −4.3 + 39i along c."]}, "run_times": {"this_property": ["r²SCAN single point with independent-particle optics (6 atoms, 10×10×10 k-mesh, 139 bands, k·p interpolation between the k-points, spin-polarised): 4.1 min on 16 vCPUs (Intel Xeon)."]}}